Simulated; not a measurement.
{"formula": "Y4PtIn", "space_group": "F-43m", "property": "Bader charges", "method": {"name": "r²SCAN, with Bader's analysis of the density", "program": "our DFT code", "known_error": "In our tests on over 100 crystals, our DFT code's and VASP's mean charges of an element differed by 0.01 e in the median, and by about 0.3 e at most, in perchlorates, where our DFT code's match a calculation with all the electrons."}, "notes": ["Sites are numbered by element in the order of the structure's list, and are given only where an element's atoms differ by 0.05 e or more.", "A Bader charge is not an oxidation state: in a salt it's usually smaller, and in an alloy it also counts how the atoms share the space.", "Our own script averages the atoms' charges, and gives any maximum of the density on a bond between two like atoms of a non-metal or metalloid to those atoms.", "Electrons between the atoms, as in an electride, count as an atom's unless the density has a maximum there.", "The values leave out spin–orbit coupling."], "values": {"mean_charges_e": {"Y": 1.21, "Pt": -2.94, "In": -1.76}, "charges_of_unlike_sites_e": {"Y1": 1.49, "Y2": 0.9, "Y3": 1.33}, "mean_basin_volumes_Å3": {"Y": 21.3, "Pt": 38.4, "In": 38.3}, "electrons_outside_the_atoms_per_formula_unit": 0.13}, "structure": {"cell": {"a": 13.769}, "sites": [["Y", "16e", 0.1011, 0.1011, 0.1011], ["Y", "24f", 0.3113, 0, 0], ["Y", "24g", 0.5595, 0.25, 0.25], ["Pt", "16e", 0.8927, 0.8927, 0.8927], ["In", "16e", 0.3335, 0.3335, 0.3335]], "relaxed_in": "r²SCAN", "starting_structure": "a calculated one from the Alexandria database"}, "ground_state": {"method": "r²SCAN", "program": "our DFT code", "energy_above_hull_meV_per_atom": 1, "magnetic_order": "none"}, "notes_on_the_results": {"notes": ["The density has maxima away from the nuclei, whose 0.13 electrons per formula unit belong to no atom."]}, "run_times": {"this_property": ["Our DFT code, r²SCAN single point with Bader charges (24 atoms, 5×5×5 k-mesh): 80 s on 4 vCPUs (Intel Xeon)."]}}